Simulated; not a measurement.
{"formula": "Na4Pt3TiO8", "space_group": "C2/m", "property": "point defect", "of": {"defect": "Ti vacancy"}, "method": {"name": "HSE06 supercell at one k-point, with the atoms held where r²SCAN left them after a search in PBEsol, and corrected for its size", "program": "VASP 6.6.1, with our DFT code for the band gap and the permittivities, and pydefect 0.10.1 for the correction"}, "notes": ["Charges from +2 to −4 were calculated, in a supercell of 80 atoms whose images lie 10.5 Å apart. There, at one mean-value k-point, away from Γ, VASP relaxed 27 defect structures with PBEsol, and then, with r²SCAN, the best at each charge that the defect held. A relaxation stops, often at its first step in the second functional, once it is predicted to gain under 4 meV more in the first or 8 meV in the second, and that gain is counted. One that runs out of steps may have up to 50 meV left. The size correction (after Kumagai and Oba) uses a static permittivity of 10 to 25 by axis."], "caution": "Some of these results are doubtful; see the notes after them.", "values": {"stable_charges": null, "transition_levels": null}, "structure": {"cell": {"a": 11.899, "b": 5.984, "c": 6.011, "beta": 114.91}, "sites": [["Na", "2a", 0, 0, 0], ["Na", "2b", 0, 0.5, 0], ["Na", "4f", 0.25, 0.25, 0.5], ["Pt", "2c", 0, 0, 0.5], ["Pt", "4e", 0.25, 0.25, 0], ["Ti", "2d", 0, 0.5, 0.5], ["O", "4i", 0.1839, 0, 0.7488], ["O", "4i", 0.3163, 0, 0.2503], ["O", "8j", 0.0395, 0.2603, 0.3245]], "relaxed_in": "r²SCAN", "starting_structure": "a calculated one from the Alexandria database"}, "ground_state": {"method": "r²SCAN", "program": "our DFT code", "energy_above_hull_meV_per_atom": 88, "magnetic_order": "none"}, "notes_on_the_results": {"notes": ["VASP then ran HSE06 on five of the defect's structures and on the perfect cell, with the atoms held. Those are the states that were stable in r²SCAN or might become so, and the hybrid hasn't tested any other charge. The valence-band top is the perfect cell's highest level, moved by r²SCAN's step from its k-point to the true top, and the gap of 2.2 eV is HSE06's by our DFT code. These values leave out spin–orbit coupling, which narrows the ground state's gap by 0.02 eV.", "Its levels in HSE06 aren't settled, since not every run finished soundly.", "Counting from the valence-band top, the study from r²SCAN's energies, in the same gap, has (0/−1) not settled; (−1/−3) at 1.26 eV; (−3/−4) at 1.84 eV. Not all of that study's levels are settled.", "These further numbers aren't settled. By HSE06's own states, at −1, −3 and −4, (−1/−3) lies 1.06 eV above the valence-band top, and (−3/−4) lies 0.69 eV below the conduction-band bottom.", "The remaining notes are on the crystal's structure and ground state.", "In our tests on compounds of Rh, Ir, Pd, Pt or Au with oxygen or a halogen, so narrow a gap in r²SCAN was typically 45 to 65% narrower than HSE06's, which may itself be too wide."], "on_the_method": {"known_error": "This sort of defect wasn't checked systematically, but donors' levels deeper than 0.1 eV were 0.3 eV from measured ones on average, and anion vacancies' 0.5 eV."}}, "run_times": {"this_property": ["Our DFT code, r²SCAN single point (16 atoms, 48 k-points): 20 s on 4 vCPUs (Intel Xeon).", "Our DFT code, HSE06 single point with band energies (16 atoms, 100 k-points, bands at 1 k-point): 60 s on 16 vCPUs (AMD EPYC).", "Our DFT code, r²SCAN single point with band energies (16 atoms, 5×5×5 k-mesh, bands at 4 k-points): 26 s on 4 vCPUs (Intel Xeon).", "Our DFT code, r²SCAN DFPT Γ-point phonons, permittivity and Born charges with their ground state (16 atoms, 120 k-points, further k-points of its own for the field's response): 77 s on 16 vCPUs (AMD EPYC).", "pydefect, finite-size charge corrections, 29 runs: 2 to 3 s each on 4 vCPUs, summing to 64 s.", "Its runs, timed or not, include those on the perfect crystal, and the semilocal search for the defect's structures."]}}